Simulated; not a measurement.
{"formula": "Rb2CoNpO6", "space_group": "I4/mmm", "property": "band gap", "method": {"name": "HSE06, without phonons or spin–orbit coupling, but for the values that name the coupling", "program": "dft", "known_error": "In our tests on 44 magnetic insulators of 3d metals, HSE06 missed the measured gap, mostly an edge of absorption, by 0.7 eV on average, and was usually too wide."}, "notes": ["Whether the gap is direct is judged in the zone of the magnetic cell, which is twice as large as the crystal's primitive cell and folds its bands.", "That is with the moments along c, and is only an estimate, since a magnet's band edges may be other states in the two methods.", "The remaining notes are on the crystal's structure and ground state.", "r²SCAN+U can choose the wrong magnetic order, or give one to a crystal that really has none."], "values": {"band_gap_eV": 2.14, "gap_type": "direct", "least_direct_gap_eV": 2.14, "band_gap_with_spin_orbit_eV": 2.05, "sizes_of_the_largest_moments_within_atomic_spheres_μB": {"Co": 1.72}}, "structure": {"cell": {"a": 5.569, "c": 10.035}, "sites": [["Rb", "4d", 0, 0.5, 0.25], ["Co", "2a", 0, 0, 0], ["Np", "2b", 0, 0, 0.5], ["O", "4e", 0, 0, 0.3152], ["O", "8h", 0.2331, 0.2331, 0]], "relaxed_in": "r²SCAN+U (U = 2.3 eV on Co)", "starting_structure": "a calculated one from the Alexandria database"}, "ground_state": {"method": "r²SCAN+U", "program": "dft", "energy_above_hull_meV_per_atom": 108, "band_gap_eV": 0.7, "band_gap_with_spin_orbit_eV": 0.61, "magnetic_order": "antiferromagnetic"}, "notes_on_the_results": {"notes": ["The gap with spin–orbit coupling is HSE06's, less the 0.09 eV that the coupling takes from the gap in r²SCAN+U on this structure.", "The coupling changes the ground state's gap by at most a third, and on average narrows its direct gaps by under a third of the least one, so the bands are taken not to be inverted by it."]}, "run_times": {"this_property": ["HSE06 single point with band energies (20 atoms, 36 k-points, bands at 3 k-points, spin-polarised): 7.9 min on 16 vCPUs (Intel Xeon)."]}}